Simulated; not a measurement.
{"formula": "C10H13ClN4O5S2", "space_group": "P-1", "property": "spin–orbit splittings at the band edges", "method": {"name": "r²SCAN with spin–orbit coupling", "program": "dft", "known_error": "In our tests on 11 semiconductors with no atom heavier than tellurium, r²SCAN's split-off energies were typically 5% under the measured ones (in Carrier and Wei, arXiv:cond-mat/0403409), while its gaps are usually too narrow, and its spin splittings have had only one test against measurement (Sakano et al., arXiv:1205.3005)."}, "notes": ["The bands, and so the gap, were made self-consistent with spin–orbit coupling, with no atom moved.", "The crystal has an inversion, which with time reversal keeps every level twofold, so no band's spins are split.", "The remaining notes are on the crystal's structure and ground state.", "In a crystal of molecules, the gap in r²SCAN+rVV10 was typically 35 to 45% narrower than by G₀W₀ in our tests."], "values": {"r²SCAN_gap_without_the_coupling_eV": 3.47, "r²SCAN_gap_with_the_coupling_eV": 3.47, "valence_top_at": "Γ", "conduction_bottom_at": "Γ", "valence_spin_splitting_meV": 0, "valence_spin_splitting_coefficient_α_eV_Å": 0, "conduction_spin_splitting_meV": 0, "conduction_spin_splitting_coefficient_α_eV_Å": 0}, "structure": {"cell": {"a": 7.91, "b": 8.689, "c": 10.921, "alpha": 86.9, "beta": 75.29, "gamma": 74.06}, "sites": [["C", "2i", 0.0823, 0.1256, 0.1625], ["C", "2i", 0.1179, 0.1407, 0.0302], ["C", "2i", 0.1457, 0.1915, 0.6088], ["C", "2i", 0.1805, 0.9904, 0.2123], ["C", "2i", 0.2521, 0.0266, 0.9503], ["C", "2i", 0.2864, 0.3928, 0.4897], ["C", "2i", 0.3151, 0.8751, 0.1331], ["C", "2i", 0.3541, 0.8933, 0.0019], ["C", "2i", 0.3832, 0.1159, 0.4165], ["C", "2i", 0.3976, 0.3457, 0.035], ["H", "2i", 0.0095, 0.2616, 0.6052], ["H", "2i", 0.1739, 0.2235, 0.6953], ["H", "2i", 0.1586, 0.4691, 0.4748], ["H", "2i", 0.1526, 0.9769, 0.314], ["H", "2i", 0.1542, 0.0643, 0.6073], ["H", "2i", 0.28, 0.5897, 0.8244], ["H", "2i", 0.2823, 0.0415, 0.8485], ["H", "2i", 0.3455, 0.7356, 0.7178], ["H", "2i", 0.2904, 0.4173, 0.1093], ["H", "2i", 0.3084, 0.4293, 0.5769], ["H", "2i", 0.3956, 0.4047, 0.4098], ["H", "2i", 0.3622, -0.0036, 0.4366], ["H", "2i", 0.4805, 0.1955, 0.1726], ["O", "2i", 0.0174, 0.4128, 0.2454], ["O", "2i", 0.0772, 0.7934, 0.605], ["O", "2i", 0.314, 0.6056, 0.2478], ["O", "2i", 0.4818, 0.2446, 0.713], ["O", "2i", 0.5005, 0.1369, 0.3206], ["N", "2i", 0.2598, 0.6648, 0.7515], ["N", "2i", 0.2783, 0.2276, 0.5006], ["N", "2i", 0.4081, 0.3902, 0.9185], ["N", "2i", 0.4941, 0.783, 0.9234], ["S", "2i", 0.0618, 0.7198, 0.7271], ["S", "2i", 0.4339, 0.7054, 0.1997], ["Cl", "2i", -0.0008, 0.3036, 0.9611]], "relaxed_in": "r²SCAN+rVV10", "starting_structure": "a measured one from the Crystallography Open Database"}, "ground_state": {"method": "r²SCAN+rVV10", "program": "dft", "energy_above_hull_meV_per_atom": 270, "magnetic_order": "none"}, "notes_on_the_results": {"notes": ["Without the coupling, neither edge is a threefold level that lies clear of the other bands, so no split-off energy is given."]}, "run_times": {"this_property": ["r²SCAN single point, 2 runs (70 atoms): 14 s (18 k-points) and 44 s (60 k-points) on 16 vCPUs (Intel Xeon).", "r²SCAN single point with band energies, 2 runs (70 atoms, 18 k-points): 18 s (bands at 22 k-points) and 60 s (bands at 64 k-points) on 16 vCPUs (Intel Xeon).", "r²SCAN+SOC single point with band energies (70 atoms, 18 k-points, with a search for the band edges over many further k-points): 42 s on 16 vCPUs (Intel Xeon).", "Together these used 47 vCPU-minutes."]}}